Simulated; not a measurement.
{"formula": "Mg8IrPd2", "space_group": "Immm", "property": "electric field gradients and quadrupole couplings", "method": {"name": "r²SCAN", "program": "our DFT code", "known_error": "These runs use's own PAW data, which differ from the ground state's."}, "notes": ["The gradients are for atoms at rest. Vzz is the tensor's principal value of largest size. A coupling is the size of eQVzz/h, for the isotope's tabulated quadrupole moment Q (Stone, IAEA, INDC(NDS)-0833, 2021). A site's number counts its element's sites in the structure's order.", "Spin–orbit coupling is left out, which can move the gradients at and beside Ir. In our tests it moved some heavy elements' by next to nothing, and Bi's in Bi₂Se₃ by over half."], "caution": "Some of these results are doubtful; see the notes after them.", "values": {"sites": {"Mg1": {"Vzz_1e21_V_per_m2": 0.72, "asymmetry": 0.66, "isotope": "25Mg", "quadrupole_coupling_size_MHz": 3.46, "highest_NQR_line_MHz": 0.969}, "Mg2": {"Vzz_1e21_V_per_m2": 1.82, "asymmetry": 0.44, "isotope": "25Mg", "quadrupole_coupling_size_MHz": 8.73, "highest_NQR_line_MHz": 2.53}, "Mg3": {"Vzz_1e21_V_per_m2": -1.46, "asymmetry": 0.76, "isotope": "25Mg", "quadrupole_coupling_size_MHz": 7.04, "highest_NQR_line_MHz": 1.94}, "Ir": {"Vzz_1e21_V_per_m2": -13.5, "asymmetry": 0.1, "Vzz_axis": "along b", "isotope": "191Ir", "quadrupole_coupling_size_MHz": 266, "highest_NQR_line_MHz": 133}, "Pd": {"Vzz_1e21_V_per_m2": 1.39, "asymmetry": 0.9, "isotope": "105Pd", "quadrupole_coupling_size_MHz": 22.1, "highest_NQR_line_MHz": 5.95}}}, "structure": {"cell": {"a": 4.385, "b": 7.273, "c": 12.434}, "sites": [["Mg", "4g", 0, 0.3042, 0], ["Mg", "4i", 0, 0, 0.1409], ["Mg", "8l", 0, 0.2212, 0.3462], ["Ir", "2b", 0, 0.5, 0.5], ["Pd", "4j", 0.5, 0, 0.3048]], "relaxed_in": "r²SCAN", "starting_structure": "a calculated one from the Alexandria database"}, "ground_state": {"method": "r²SCAN", "program": "our DFT code", "energy_above_hull_meV_per_atom": 26, "magnetic_order": "none"}, "notes_on_the_results": {"notes": ["By Löwdin's projections in our DFT code, Ir's d orbitals hold 8.76 electrons, and dxy + dx²−y² − (dxz + dyz)/2 − dz² is +0.03, with z along the axis of Vzz. These counts move charge from anions to cations, so they compare only between sites with like neighbours, and to about 0.03 electron. A positive imbalance makes Vzz more positive, but uneven p orbitals, which aren't counted, often outweigh it.", "The gradient at Pd is what is left of large parts that cancel. In our repeats of gradients over 0.3 × 10²¹ V/m² that passed our other checks, our DFT code's and VASP's sizes differed by over a quarter at 3 of 36 sites of Pd.", "The gradient at Ir is less sure than the known error says.", "At Mg1, Mg2, Mg3 and Pd, a coarser mesh of k-points may change the gradient by up to a quarter, or by 0.04 × 10²¹ V/m² where it is small.", "Where the asymmetry is near 1, Vzz's sign and axis say little.", "The remaining notes are on the crystal's structure and ground state.", "The crystal's relaxation began in space group C2/m with 11 atoms in the primitive cell, and ended within 0.03 Å of the higher symmetry of space group Immm."]}, "run_times": {"this_property": ["Our DFT code, r²SCAN single point with electric field gradients (11 atoms, 1,125 k-points): 98 s on 4 vCPUs (Intel Xeon).", "Our DFT code, r²SCAN single point with electric field gradients on a coarser k-mesh as a check (11 atoms, 480 k-points): 3.6 min on 4 vCPUs (Intel Xeon).", "Our DFT code, r²SCAN single point (11 atoms, 480 k-points): 15 s on 16 vCPUs (AMD EPYC).", "Together these used 25 vCPU-minutes."]}}